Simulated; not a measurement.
{"formula": "Ba3Mn2TiO9", "space_group": "P6_3/mmc", "property": "dielectric response", "method": {"name": "r²SCAN+U (U = 1.7 eV on Mn and 1.4 eV on Ti) finite displacements for the vibrations and the Born charges, by forces and Berry phases, and HSE06 perturbation theory for the electronic permittivity, at 0 K, in its magnetic order", "program": "dft", "known_error": "In our tests of this method on magnetic insulators in which HSE06 gave a value, most of them with a U, the electronic permittivity was typically 5% from the measured one (12 crystals, whose mean errors reached 10%), and the static one typically 7% (15, many measured at room temperature, whose mean errors reached 21%)."}, "notes": ["Perturbation theory here doesn't take r²SCAN with spin, so the electronic permittivity is HSE06's, on the same structure.", "The indices and the reflectance, at normal incidence, hold well below the gap and above the vibrations, and the polarisability is by Clausius and Mossotti's relation. A single permittivity is a mean over directions, and the single index and the reflectance follow from the mean electronic permittivity. The principal indices are listed lowest first, and the birefringence is their spread.", "Tensors have x along a and y in the plane of a and b, and a Born tensor is that of the atom at its site's listed position, with a row for each direction of the field. An element's sites are numbered in the structure's order.", "The listed frequencies are harmonic, at Γ and transverse, with each degenerate set given once. Stability away from Γ wasn't calculated.", "The remaining notes are on the crystal's structure and ground state.", "In our tests on oxides, the gap in r²SCAN with a U missed measured ones by 0.5 eV on average, and was about as often too wide as too narrow.", "r²SCAN+U can choose the wrong magnetic order, or give one to a crystal that really has none."], "values": {"static_permittivity": 36.4, "electronic_permittivity": 5.52, "ionic_permittivity": 30.9, "refractive_index": 2.35, "principal_refractive_indices": [2.29, 2.29, 2.46], "birefringence": 0.17, "reflectance_below_the_gap": 0.162, "electronic_polarisability_Å3_per_formula_unit": 27.3, "static_permittivity_tensor": [[33.3, 0, 0], [0, 33.3, 0], [0, 0, 42.8]], "electronic_permittivity_tensor": [[5.25, 0, 0], [0, 5.25, 0], [0, 0, 6.05]], "born_charges_e": [{"site": "Ba1", "mean": 2.72, "tensor": [[2.75, 0, 0], [0, 2.75, 0], [0, 0, 2.67]]}, {"site": "Ba2", "mean": 2.95, "tensor": [[3.05, 0, 0], [0, 3.05, 0], [0, 0, 2.74]]}, {"site": "Mn", "mean": 4.36, "tensor": [[3.7, 0, 0], [0, 3.7, 0], [0, 0, 5.68]]}, {"site": "Ti", "mean": 7.5, "tensor": [[7.49, 0, 0], [0, 7.49, 0], [0, 0, 7.5]]}, {"site": "O1", "mean": -2.2, "tensor": [[-1.36, 0, 0], [0, -2.48, 0], [0, 0, -2.75]]}, {"site": "O2", "mean": -3.04, "tensor": [[-1.77, 0, 0], [0, -4.23, -1.61], [0, -1.94, -3.13]]}], "infrared_active_frequencies_cm-1": [105, 117, 147, 167, 258, 262, 263, 331, 345, 452, 469, 487, 547, 625], "permittivity_that_each_adds": [0.32, 1.68, 2.82, 4.64, 7.15, 8.25, 3.44, 0.58, 0.49, 0.21, 0.33, 0.85, 0.14, 0.04], "other_optical_frequencies_cm-1": [72, 81, 99, 102, 111, 115, 130, 131, 175, 176, 182, 193, 206, 219, 223, 229, 233, 235, 284, 288, 310, 321, 325, 361, 374, 397, 399, 421, 425, 437, 441, 443, 453, 457, 459, 463, 484, 544, 606, 637, 638, 698, 739, 745], "highest_polar_longitudinal_frequency_cm-1": 706}, "structure": {"cell": {"a": 5.649, "c": 13.778}, "sites": [["Ba", "2b", 0, 0, 0.25], ["Ba", "4f", "1/3", "2/3", 0.0914], ["Mn", "4f", "1/3", "2/3", 0.657], ["Ti", "2a", 0, 0, 0], ["O", "6h", 0.5214, 0.0428, 0.25], ["O", "12k", 0.1676, 0.3352, 0.5815]], "relaxed_in": "r²SCAN+U (U = 1.7 eV on Mn and 1.4 eV on Ti)", "starting_structure": "a guess, made by putting other elements into another crystal's structure, and relaxing or resizing it with learned potentials"}, "ground_state": {"method": "r²SCAN+U", "program": "dft", "energy_above_hull_meV_per_atom": 4, "magnetic_order": "antiferromagnetic"}, "notes_on_the_results": {"notes": ["Of the 30.9 that the ions add to the mean permittivity, 8.25 comes from the vibration at 262 cm⁻¹ (kinetic energy 47% Ti, 38% O and 11% Mn), 7.15 from that at 258 cm⁻¹ (69% Ti and 25% O) and 4.64 from that at 167 cm⁻¹ (42% Ba, 33% O and 20% Mn). The lowest vibration that adds 0.1 or more is at 105 cm⁻¹ (91% Ba), and adds 0.32. The polar vibrations' mean frequency, weighted by what each adds and taken over inverse squares, is 204 cm⁻¹.", "The lowest optical vibration's kinetic energy is 68% Ba, 13% Ti and 11% O, and the highest one's 96% O.", "The structure's symmetry forbids piezoelectricity.", "For comparison, the crystal was relaxed again and calculated wholly in PBEsol, with a U of 3.9 eV on Mn. Its volume there is 1.8% smaller. Its gap on the k-mesh is then 2.07 eV. That gives a mean electronic permittivity of 6.64 and a static one of 33.2, with the lowest vibration at 70 cm⁻¹. That relaxation, and any run in PBEsol with phonons or Berry phases, count in this record's times, but not in its values."]}, "run_times": {"this_property": ["r²SCAN+U finite-difference Γ-point phonons with their ground state (30 atoms, 50 k-points, spin-polarised): 4.6 min on 16 vCPUs (AMD EPYC).", "r²SCAN+U single point with Berry-phase polarisation, 15 runs (30 atoms, 75 k-points, spin-polarised): 18 to 98 s each on 16 vCPUs, summing to 13 min.", "HSE06 single point (30 atoms, 32 k-points, spin-polarised): 1.9 min on 16 vCPUs (AMD EPYC).", "HSE06 DFPT permittivity and Born charges with their ground state (30 atoms, 32 k-points, further k-points of its own for the field's response, spin-polarised): 18 min on 32 vCPUs (Intel Xeon).", "PBEsol+U single point (30 atoms, 32 k-points, spin-polarised): 53 s on 4 vCPUs (Intel Xeon).", "PBEsol+U single point (30 atoms, 147 k-points, spin-polarised): 26 s on 16 vCPUs (Intel Xeon).", "PBEsol+U relaxation (30 atoms, 32 k-points, spin-polarised, 6 steps): 21 s on 16 vCPUs (Intel Xeon).", "PBEsol+U single point with band energies, 2 runs (30 atoms, 147 k-points, spin-polarised): 23 s (bands at 11 k-points) and 47 s (bands at 38 k-points) on 16 vCPUs (Intel Xeon).", "PBEsol+U DFPT Γ-point phonons, permittivity and Born charges with their ground state (30 atoms, 50 k-points, further k-points of its own for the field's response, spin-polarised): 5.8 min on 16 vCPUs (Intel Xeon).", "Together these used 17 vCPU-hours."]}}